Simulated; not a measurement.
{"formula": "W6Mo2Cr", "space_group": "Fmmm", "property": "optical response and colour of a metal", "method": {"name": "r²SCAN", "program": "dft", "known_error": "In our tests on 21 metals, its reflectance near 633 nm missed the measured one by 4 percentage points in the median, but by 19 to 28 in copper, TiN and AuAl₂, and in an earlier test by 38 in VN."}, "notes": ["The spectrum is that of independent particles, without local fields or spin–orbit coupling. The free electrons' damping isn't calculated, but taken as 0.1 eV. The transitions between bands are smeared by 0.1 eV, and their lifetimes, which would smooth peaks and dips, are left out.", "A reflectance is a flat surface's at normal incidence, and the colour is that of its mirror reflection in daylight. They and ε are means over polarisations. The film is free-standing and has that mean ε, and the sunlight is AM1.5G. The sphere is far smaller than the wavelength, and a value for a range is a mean over photon energy.", "The lowest plasmon is taken as the first energy at which ε₁ rises through zero with an ε₂ under 2, or under 5 if that zero is sharp. The strongest peak of energy loss can lie far higher. Over 8 eV ε₁ often grazes zero, so the plasmon can be many eV wide, and another zero could have counted. Its energy hasn't been tested against measurement.", "The remaining notes are on the crystal's structure and ground state.", "r²SCAN puts the magnetic metals Cr, Fe and Co too low in energy beside many of their compounds, so one that has been made can seem unstable, most of all where that element is among its competing phases."], "values": {"unscreened_plasma_energy_of_free_electrons_eV": 6.88, "least_unscreened_plasma_energy_over_polarisations_eV": 6.59, "polarisation_of_plasmon_and_onset": "none, as they are those of the mean ε", "lowest_plasmon_eV": 10.71, "interband_onset_eV": null, "reflectance_percent": {"450 nm": 57, "550 nm": 56, "633 nm": 57, "650 nm": 57}, "permittivity_at_633_nm": {"ε1": 2.7, "ε2": 27}, "interband_ε2": {"0.5 eV": 41, "0.75 eV": 30, "1 eV": 22, "1.25 eV": 21, "1.5 eV": 27, "2 eV": 26, "3 eV": 22, "5 eV": 23}, "colour_CIELAB": {"L*": 80, "a*": 1, "b*": -1, "C*": 1}, "sunlight_absorbed_by_an_opaque_piece_percent": 37, "daylight_through_a_10_nm_film_percent": 16, "width_of_hyperbolic_range_eV": 0.0, "absorption_of_a_small_sphere_in_water_um2_per_um3": {"400 to 700 nm": 9.9, "700 to 1350 nm": 4.8}, "mean_interband_ε2_from_800_to_2500_nm": 26}, "structure": {"cell": {"a": 4.434, "b": 9.406, "c": 13.298}, "sites": [["W", "8h", 0, 0.3354, 0], ["W", "16m", 0, 0.1654, 0.1648], ["Mo", "8i", 0, 0, 0.3344], ["Cr", "4a", 0, 0, 0]], "relaxed_in": "r²SCAN", "starting_structure": "a calculated one from the Alexandria database"}, "ground_state": {"method": "r²SCAN", "program": "dft", "energy_above_hull_meV_per_atom": 71, "magnetic_order": "none"}, "notes_on_the_results": {"notes": ["The free electrons' plasma energy is 6.88 eV (7.0 along a, 7.1 along b and 6.6 along c). The mean ε₁ first rises through zero at 1.37 eV, but with an ε₂ of 25 that is too damped to count as a plasmon. The lowest zero that is sharp, or has little loss, is the plasmon at 10.71 eV.", "Up to 8 eV, the mean ε₂ of the transitions between bands has local peaks of 29 at 1.7 eV and 24 at 5.2 eV. It is already over 1 at 0.3 eV, the lowest energy that is looked at, so no onset is given. A clear window, in which it stays under 1 just above the plasmon, is looked for only where the plasmon lies under 5 eV.", "The absorption of a small sphere of it in water has no strong, clear peak between 0.5 and 5 eV, but rises to 23 μm² per μm³ by 5 eV. The sphere's plasmon needs ε₁ near −3.5 and a small ε₂.", "From 4.84 eV to 4.94 eV, ε₁ is negative for one polarisation and positive for another, and that is the widest of several such stretches. But to count as hyperbolic it has to be larger in size than ε₂ in both, and no such range is 0.05 eV wide. Within that stretch it comes nearest at 4.88 eV, where ε is 0.75 + 23i along a, 0.23 + 23i along b and −0.63 + 22i along c."]}, "run_times": {"this_property": ["r²SCAN single point with independent-particle optics (9 atoms, 480 k-points, 240-point k-mesh for the optics, 153 bands, k·p interpolation between the k-points): 3.2 min on 4 vCPUs (AMD EPYC)."]}}